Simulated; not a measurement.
{"formula": "Ni3Pd7", "space_group": "C2/m", "property": "band gap", "method": {"name": "HSE06, without phonons or spin–orbit coupling", "program": "dft", "known_error": "In our tests HSE06 closed several narrow gaps, of up to 0.3 eV, and an optical one of 0.75 eV. A zero can also be false where the real crystal has a lower symmetry."}, "notes": ["The remaining notes are on the crystal's structure and ground state.", "r²SCAN can give a metal moments that are too large, or that the real one lacks, and can choose the wrong order."], "values": {"band_gap_eV": 0.0}, "structure": {"cell": {"a": 13.672, "b": 3.85, "c": 5.408, "beta": 102.21}, "sites": [["Ni", "2a", 0, 0, 0], ["Ni", "4i", 0.1992, 0, 0.6069], ["Pd", "2c", 0, 0, 0.5], ["Pd", "4i", 0.2017, 0, 0.1135], ["Pd", "4i", 0.3916, 0, 0.6774], ["Pd", "4i", 0.4041, 0, 0.185]], "relaxed_in": "r²SCAN", "starting_structure": "a calculated one from the Alexandria database"}, "ground_state": {"method": "r²SCAN", "program": "dft", "energy_above_hull_meV_per_atom": 33, "band_gap_eV": 0.0, "magnetic_order": "ferromagnetic"}, "notes_on_the_results": {"notes": ["Neither spin has a gap at the Fermi level in HSE06."]}, "run_times": {"this_property": ["HSE06 single point with band energies (10 atoms, 135 k-points, bands at 13 k-points, spin-polarised): 24 min on 16 vCPUs (AMD EPYC).", "HSE06 single point (10 atoms, 135 k-points, spin-polarised): 17 min on 16 vCPUs (AMD EPYC).", "Together these used 11 vCPU-hours."]}}